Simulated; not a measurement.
{"subject": "A step of wet etching: the Ge–Si bond of GeH₂(SiH₃)–SiH₃, attacked in water by Br₂, as an oxidant, with 3 further water molecules", "context": "The cluster is a free molecule that stands for one site of SiGe, with no lattice to hold it. The etchant is met in bromine water, and HBr with an oxidant. Clusters and etchants are crossed systematically, so this needn't be a workable etch, and one step's rate isn't a film's etch rate.", "cluster_smiles": "[SiH3][GeH2:1][SiH3:2]", "etchant_smiles": "[Br:3][Br:4]", "numbered_atoms": "1 is the centre, 2 leaves it, and 3 or an atom like it attacks, and parts from 4. Protons on N, O, S and halogens are free to move, so the names are of the starting forms.", "total_charge": 0, "method": {"search": "A learned potential (OrbMol-v2), with a correction for the solvent that we fitted to DFT, searched at random for the complexes, intermediates and saddles, with protons passing directly or by way of the other molecules. It kept only paths on which the named etchant breaks the named bond, though a water may bind the centre too, and which leave the cluster's other bonds whole. So an attack by another of the molecules, on another bond or on a capping group may be faster. Most of that search ran on a quicker network that we taught to copy the potential, which then refined the lowest. All structures are closed shells, so no path by way of radicals, or of the solid's own electrons and holes, was searched.", "structures_and_vibrations": "B3LYP-D4 in PySCF, in a C-PCM continuum of water with SMD's radii (but at least 2 Å for metals), then converged the lowest candidates, followed each saddle downhill to both its ends by relaxations in short steps, and gave the vibrations, by differences of its forces. Its basis is def2-SVP on H to F, and def2-TZVP on heavier atoms without the main groups' f functions, with diffuse functions on N, chalcogens and halogens. Every structure, vibration and energy here is from DFT or beyond. ", "energies": "Final energies are single points by PySCF, in the def2-TZVPD basis with density fitting, in SMD's continuum of water at 25 °C, with SMD18's radii for Br and I and at least 2 Å for each metal. Elements past Kr have def2's scalar-relativistic core potentials, and there is no other relativity, no spin–orbit coupling and no counterpoise correction. The second continuum is C-PCM, with 1.2 times the van der Waals radii (1.32 Å for H, and at least 2.4 Å for metals) and no surface tensions. The values in a vacuum are on the same structures. There most ions with two or more negative charges don't bind their last electrons, which only the basis holds in. CCSD(T) is a composite estimate of its basis limit in a vacuum, with ωB97M-V's solvation energy added: Hartree–Fock in quadruple zeta, MP2's correlation extrapolated from triple and quadruple zeta (both by PySCF), and Psi4's DLPNO-CCSD(T) less its local MP2 in triple zeta, with its normal cut-offs, but for a tight one on pairs and looser ones on triples. The bases are jun-cc-pV(n+d)Z for H, B to F and Al to Cl, cc-pwCVnZ for the d block, and aug-cc-pwCVnZ less its highest diffuse shell for the heavier p block, with core potentials from Cu on. The d block's outer cores and the heavier p block's d shells are correlated, and other cores are frozen. On 14 small reactions of ours, the local approximation was 0.014 eV (0.6% of their mean size) from canonical CCSD(T) on average, and at most 0.04 eV (3%), and bound every complex a little too weakly.", "charges_and_bond_orders": "Charges, Wiberg's bond orders (both in intrinsic atomic orbitals) and frontier levels are ωB97M-V's in SMD. Atoms are numbered by their lines in that point's own structure, and angles are in degrees.", "free_energies": "A free energy adds to each method's energy the zero-point and thermal terms of a rigid rotor and harmonic oscillator, with Grimme's free-rotor entropy for soft modes, at 1 mol/L. Each state is the lowest arrangement that was found for it, with no symmetry number or entropy of conformers, so values are for one bond. Changes of conformer and of hydrogen bonds, the moves of protons away from an intermediate's centre or within the reactants' and products' complexes, and a metal's uptake of water are all taken to be fast.", "barriers_and_rates": "The barrier is the largest rise in free energy along the path, from the separate reactants, their complex, or any intermediate that is reached before that rise's top. B3LYP-D4, with estimated thermal terms, judges which minima off the path are so reached. But where such a minimum seemed deep enough to raise the barrier, and its way in lay within about 30 kJ/mol of that top, ωB97M-V at 25 °C settles it for all methods. Every method's barrier is along the path that is lowest by ωB97M-V, which needn't be its own lowest. Rates are Eyring's, with no tunnelling or recrossing. The continuum is that of pure water at 25 °C at every temperature, which is a rough stand-in for a hot or concentrated bath, and its own entropy is counted in the energy. Bringing molecules together costs a gas's entropy here, so a barrier from the separate reactants probably grows too fast with temperature, by roughly 15 kJ/mol in 100 K, and these rates give no reliable activation energy."}, "known_errors": "These calculations missed their check against measurements, in every method. On 31 measured rates of molecules in water, ωB97M-V's barriers are 13 kJ/mol (17%) off on average, which is over a hundredfold in rate. It orders 49 of 53 clearly different pairs of molecules' rates rightly, but its differences are about as far off as the measured ones are large. Against 19 etch rates of Si, Ge and their compounds, each taken as one site's barrier, it's 27 kJ/mol (30%) off, and orders only 16 of 21 clear pairs rightly, so it doesn't predict selectivities. Its 22 activation energies are 30 kJ/mol (51%) too low on average. No molecule tested an oxidation, fluoride's attack on Si, or any bond of Si or Ge but Si–O, and nothing tested HfO₂, ZrO₂, a low-k film or any III–V compound but AlN. For bonds of Ge, ωB97M-V rightly makes SiGe slower than Si in TMAH, but with a barrier 40 kJ/mol (46%) too high. That of Ge in H₂O₂ is 57 (83%) too high, which wrongly makes it slower than Si there, though it really etches far faster. The products' complex is the lowest oxidised form that was found, which may lie further steps beyond the last saddle. In our own tests, three new searches in place of the one, with an earlier and less thorough way of following them up, moved 102 barriers by 4 kJ/mol (6%) on average, 13 of them by over 10, and by at most 26. Converging and vibrating the structures again in a triple-zeta basis on every atom moved 21 smaller cases' barriers by 1.2 kJ/mol (1.4%) on average, and by at most 4. The forces leave out the grid's response. Adding it, on a finer grid, moved 34 structures' free energies by 0.3 kJ/mol on average (0.4% of a typical barrier), and by at most 3.", "separate_reactants": {"about": "The zero of every level is the cluster alone at 1 mol/L, and the etchant together with its waters at 1 mol/L, each in the continuum.", "cluster": {"centre": "Ge2", "centre's_charge": 0.05, "centre's_neighbours": [{"atoms": "Ge2–Si3", "group": "SiH₃, which leaves", "length_ang": 2.391, "bond_order": 1.0, "charge": 0.44}, {"atoms": "Ge2–Si1", "group": "SiH₃", "length_ang": 2.391, "bond_order": 1.0, "charge": 0.44, "angle_from_the_leaving_atom": 111}, {"atoms": "Ge2–H7", "group": "H", "length_ang": 1.545, "bond_order": 0.97, "charge": -0.07, "angle_from_the_leaving_atom": 109}, {"atoms": "Ge2–H8", "group": "H", "length_ang": 1.545, "bond_order": 0.97, "charge": -0.07, "angle_from_the_leaving_atom": 109}], "highest_filled_eV": -9.633, "lowest_empty_eV": 1.108}, "etchant_with_its_waters": {"molecules": "Br₂ + 3 H₂O", "highest_filled_eV": -10.141}}, "mechanism": "oxidation in one step", "lowest_path_found": [{"point": "the reactants' complex", "molecules": "GeSi₂H₈ + Br₂ + 3 H₂O", "free_energy_at_25_C_kJ_per_mol": {"ωB97M-V": 52.5, "PBE0-D3(BJ)": 30.5, "r²SCAN-D4": 27.4, "LC-ωPBE-D3(BJ)": 54.6, "ωB97M-V in C-PCM": 62.1}, "energy_without_thermal_terms_by_ωB97M-V_kJ_per_mol": 6.9, "centre": "Ge2", "centre's_charge": 0.13, "centre's_neighbours": [{"atoms": "Ge2–Si3", "group": "SiH₃, which leaves", "length_ang": 2.394, "bond_order": 0.98, "charge": 0.46}, {"atoms": "Ge2–Si1", "group": "SiH₃", "length_ang": 2.396, "bond_order": 0.98, "charge": 0.47, "angle_from_the_leaving_atom": 118}, {"atoms": "Ge2–H12", "group": "H", "length_ang": 1.541, "bond_order": 0.97, "charge": -0.05, "angle_from_the_leaving_atom": 112}, {"atoms": "Ge2–H13", "group": "H", "length_ang": 1.618, "bond_order": 0.74, "charge": -0.11, "angle_from_the_leaving_atom": 105}]}, {"point": "saddle 1", "what": "Between the two ends of its descents, Ge2–Br4 forms, Si3–Br4 forms, Ge2–Si3 breaks and Br4–Br5 breaks.", "unstable_mode_per_cm": "120i", "that_mode_mostly_changes": ["Si3–Br4", "Ge2–Si3", "Br4–Br5", "Ge2–Br4"], "free_energy_at_25_C_kJ_per_mol": {"ωB97M-V": 109.6, "PBE0-D3(BJ)": 81.1, "r²SCAN-D4": 69.4, "LC-ωPBE-D3(BJ)": 124.9, "ωB97M-V in C-PCM": 111.9}, "energy_without_thermal_terms_by_ωB97M-V_kJ_per_mol": 53.3, "centre": "Ge2", "centre's_charge": 0.14, "centre's_neighbours": [{"atoms": "Ge2–Si3", "group": "SiH₃(Br), which leaves", "length_ang": 2.629, "bond_order": 0.61, "charge": 0.53}, {"atoms": "Ge2–Si1", "group": "SiH₃", "length_ang": 2.42, "bond_order": 0.89, "charge": 0.48, "angle_from_the_leaving_atom": 87}, {"atoms": "Ge2–Br4", "group": "Br(Br)(Si)", "length_ang": 2.8, "bond_order": 0.32, "charge": 0.05, "hydrogen_bonds_accepted": 0, "angle_from_the_leaving_atom": 62}, {"atoms": "Ge2–H12", "group": "H", "length_ang": 1.537, "bond_order": 0.96, "charge": -0.05, "angle_from_the_leaving_atom": 116}, {"atoms": "Ge2–H13", "group": "H", "length_ang": 1.531, "bond_order": 0.96, "charge": -0.04, "angle_from_the_leaving_atom": 120}], "other_changing_bonds": [{"atoms": "Si3–Br4", "length_ang": 2.798, "bond_order": 0.28}, {"atoms": "Br4–Br5", "length_ang": 2.61, "bond_order": 0.51}]}, {"point": "the products' complex", "molecules": "GeSiH₅Br + SiH₄O + Br⁻ + H₃O⁺ + H₂O", "free_energy_at_25_C_kJ_per_mol": {"ωB97M-V": -251.7, "PBE0-D3(BJ)": -242.7, "r²SCAN-D4": -245.4, "LC-ωPBE-D3(BJ)": -253.3, "ωB97M-V in C-PCM": -244.5}, "energy_without_thermal_terms_by_ωB97M-V_kJ_per_mol": -321.4, "centre": "Ge2", "centre's_charge": 0.38, "centre's_neighbours": [{"atoms": "Ge2–Si3", "group": "SiH₃(O), which leaves", "length_ang": 4.15, "bond_order": 0, "charge": 1.02}, {"atoms": "Ge2–Si1", "group": "SiH₃", "length_ang": 2.392, "bond_order": 0.98, "charge": 0.45}, {"atoms": "Ge2–Br5", "group": "Br", "length_ang": 2.402, "bond_order": 0.85, "charge": -0.35, "hydrogen_bonds_accepted": 0}, {"atoms": "Ge2–H12", "group": "H", "length_ang": 1.537, "bond_order": 0.95, "charge": -0.06}, {"atoms": "Ge2–H13", "group": "H", "length_ang": 1.532, "bond_order": 0.94, "charge": -0.07}]}], "barrier": {"at_25_C_kJ_per_mol": {"ωB97M-V": 109.6, "PBE0-D3(BJ)": 81.1, "r²SCAN-D4": 69.4, "LC-ωPBE-D3(BJ)": 124.9, "ωB97M-V in C-PCM": 111.9}, "range_over_the_methods_kJ_per_mol": 55.5, "that_range_as_percent_of_ωB97M-V's_barrier": 51, "by_ωB97M-V_it_runs": "from the separate reactants to saddle 1", "its_parts_by_ωB97M-V_kJ_per_mol": {"energy_in_a_vacuum": 68.4, "the_continuum": -15.1, "zero_point_energy": 4.6, "thermal_enthalpy": 2.5, "minus_T_times_entropy": 49.2}, "the_same_rise_by_the_structures'_B3LYP-D4_kJ_per_mol": 83.4}, "rates": [{"celsius": 25, "barrier_by_ωB97M-V_kJ_per_mol": 109.6, "log10_of_the_rate_per_second_with_1_mol_per_L_of_etchant": {"ωB97M-V": -6.4, "PBE0-D3(BJ)": -1.4, "r²SCAN-D4": 0.6, "LC-ωPBE-D3(BJ)": -9.1, "ωB97M-V in C-PCM": -6.8}, "log10_of_the_dilute_rate_constant_from_the_separate_reactants_by_ωB97M-V_L_per_mol_s": -6.4}, {"celsius": 80, "barrier_by_ωB97M-V_kJ_per_mol": 119.3, "log10_of_the_rate_per_second_with_1_mol_per_L_of_etchant": {"ωB97M-V": -4.8, "PBE0-D3(BJ)": -0.6, "r²SCAN-D4": 1.2, "LC-ωPBE-D3(BJ)": -7.0, "ωB97M-V in C-PCM": -5.1}}], "net_reaction": {"about": "That bond's reaction with the neutral reagent, between separate molecules in the continuum with no explicit water, each at 1 mol/L but for water, which is pure. The path's own products may differ from these, as by taking up water. Against eight measured equilibria, ωB97M-V's net reactions are 28 kJ/mol (109%) too favourable for the four in which HF replaces a borate's OH, and 6 (47%) off on average for the rest.", "smiles": "BrBr + [SiH3][GeH2][SiH3] >> [SiH3]Br + [SiH3][GeH2][Br]", "free_energy_at_25_C_kJ_per_mol": {"ωB97M-V": -256.5, "PBE0-D3(BJ)": -245.6, "r²SCAN-D4": -250.1, "LC-ωPBE-D3(BJ)": -254.6, "CCSD(T)": -250.1, "ωB97M-V in C-PCM": -250.8}, "energy_without_thermal_terms_by_ωB97M-V_kJ_per_mol": -256.3}, "starts_in_the_search": 8153, "series": ["Ge–SiH₃, with H or SiH₃ on the centre, in which what changes is the number of SiH₃ groups on the centre", "Ge(SiH₃)–SiH₃, with H or OH on the centre, in which what changes is the number of OH groups on the centre", "Ge(SiH₃)–SiH₃, with H or F on the centre, in which what changes is the number of F groups on the centre", "MH₂ with two M′H₃ groups, one of which leaves, in which what changes is the elements M and M′", "GeH₂(SiH₃)–SiH₃ with each etchant"], "structures_ang": {"the separate cluster": ["Si -1.481 -1.152 -0.720", "Ge -0.502 0.791 0.270", "Si 1.864 0.550 0.514", "H -1.223 -2.344 0.131", "H -2.951 -0.991 -0.875", "H -0.888 -1.396 -2.061", "H -0.806 2.025 -0.609", "H -1.141 1.042 1.655", "H 2.465 1.764 1.126", "H 2.170 -0.618 1.382", "H 2.494 0.328 -0.813"], "the reactants' complex": ["Si 0.515 -1.181 3.291", "Ge -0.568 0.513 1.989", "Si 0.773 2.250 1.031", "Br -2.500 -0.643 -0.571", "Br -4.100 -1.191 -2.368", "O -1.064 -0.458 -4.405", "O 0.533 0.618 -2.412", "O 1.491 -1.343 -0.695", "H 1.677 -1.706 2.533", "H 0.979 -0.573 4.564", "H -0.441 -2.278 3.575", "H -1.838 1.060 2.668", "H -1.137 -0.321 0.725", "H 1.983 1.661 0.411", "H 1.172 3.170 2.127", "H -0.015 2.992 0.018", "H -0.509 -0.085 -3.680", "H -1.934 -0.602 -4.003", "H 0.868 -0.066 -1.786", "H 1.330 1.021 -2.787", "H 0.801 -1.877 -0.271", "H 1.986 -0.960 0.046"], "saddle 1": ["Si 0.709 -2.700 -0.454", "Ge -0.992 -1.072 -1.016", "Si 0.954 0.452 -1.912", "Br -1.667 1.403 -2.138", "Br -3.225 3.306 -3.012", "O -1.142 3.094 1.310", "O 0.017 -0.950 2.779", "O 0.634 1.002 0.936", "H 1.593 -2.163 0.603", "H -0.013 -3.908 0.022", "H 1.481 -3.013 -1.680", "H -1.902 -1.686 -2.092", "H -1.777 -0.652 0.229", "H 0.983 0.108 -3.353", "H 2.003 -0.339 -1.225", "H 1.213 1.881 -1.680", "H -0.503 2.353 1.186", "H -0.934 3.450 2.186", "H -0.179 -0.584 3.656", "H 0.754 -1.564 2.931", "H 0.449 0.297 1.603", "H 1.543 1.285 1.120"], "the products' complex": ["Si -1.624 2.138 0.160", "Ge 0.277 1.791 -1.249", "Si 1.580 0.047 2.283", "Br 2.509 -2.475 -1.001", "Br -0.583 2.114 -3.468", "O -1.421 -1.313 0.261", "O -0.600 -2.107 -1.945", "O 0.864 -1.172 1.392", "H -2.785 1.419 -0.412", "H -1.341 1.654 1.534", "H -1.902 3.595 0.192", "H 1.375 2.861 -1.133", "H 0.879 0.383 -1.290", "H 1.739 1.269 1.457", "H 2.908 -0.401 2.763", "H 0.666 0.316 3.413", "H -0.556 -1.238 0.807", "H -1.984 -1.993 0.673", "H -0.664 -1.409 -2.618", "H 0.371 -2.228 -1.782", "H -1.125 -1.653 -0.710", "H 1.416 -1.598 0.674"]}, "run_times": ["search by a learned potential (OrbMol-v2) plus a model of solvation, 3 runs (11 to 22 atoms): 19 to 888 s each on 16 vCPUs (AMD EPYC, Intel Xeon).", "convergence of saddles, with the descents to their ends, by B3LYP-D4 in C-PCM water, in PySCF (22 atoms): 1,100 s on 8 vCPUs (AMD EPYC).", "relaxation of the lowest candidates by B3LYP-D4 in C-PCM water, in PySCF, 2 runs (22 atoms): 490 to 1,482 s each on 8 vCPUs (AMD EPYC).", "vibrations by B3LYP-D4 in C-PCM water, in PySCF, 3 runs (22 atoms): 754 to 794 s each on 16 vCPUs (AMD EPYC, Intel Xeon).", "relaxation of the lowest candidates by B3LYP-D4 in C-PCM water, in PySCF, 5 runs (2 to 11 atoms): 15 to 268 s each on 4 vCPUs (AMD EPYC, Intel Xeon).", "vibrations by B3LYP-D4 in C-PCM water, in PySCF, 5 runs (2 to 11 atoms): 10 to 253 s each on 4 vCPUs (AMD EPYC, Intel Xeon).", "search by a learned potential (OrbMol-v2) plus a model of solvation, 3 runs (2 to 8 atoms): 14 to 17 s each on 4 vCPUs (AMD EPYC, Intel Xeon).", "def2-TZVPD single points in PySCF, in four functionals in SMD water, and in ωB97M-V also in C-PCM and a vacuum, 8 runs (2 to 22 atoms): 29 to 898 s each on 4 vCPUs (AMD EPYC)."]}